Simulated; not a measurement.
{"formula": "C13H15N3O2S", "space_group": "P-1", "property": "electric field gradients and quadrupole couplings", "method": {"name": "r²SCAN+rVV10", "program": "dft", "known_error": "In our tests on 74 crystals, 83 quadrupole couplings of various elements lay typically 10% from the measured ones, and within 25% four times in five, though small ones can be far off."}, "notes": ["The gradients are for atoms at rest. Vzz is the tensor's principal value of largest size. A coupling is the size of eQVzz/h, for the isotope's tabulated quadrupole moment Q (Stone, IAEA, INDC(NDS)-0833, 2021). A site's number counts its element's sites in the structure's order.", "Our tests had no ²H, and no ¹⁴N in a molecule. Where water or a CH₃, NH₃ or NH₄ group turns, a measured coupling is an average, and can be far smaller.", "The remaining notes are on the crystal's structure and ground state.", "In a crystal of molecules, the gap in r²SCAN+rVV10 was typically 35 to 45% narrower than by G₀W₀ in our tests."], "caution": "Some of these results are doubtful; see the notes after them.", "structure": {"cell": {"a": 7.517, "b": 8.529, "c": 10.678, "alpha": 82.42, "beta": 71.62, "gamma": 76.83}, "sites": [["C", "2i", 0.0784, 0.4799, 0.2416], ["C", "2i", 0.1278, 0.0259, 0.6104], ["C", "2i", 0.1228, 0.776, 0.0571], ["C", "2i", 0.1421, 0.1751, 0.5414], ["C", "2i", 0.1823, 0.4713, 0.0971], ["C", "2i", 0.2032, 0.6094, 0.0109], ["C", "2i", 0.2515, 0.9556, 0.6841], ["C", "2i", 0.2421, 0.1678, 0.1228], ["C", "2i", 0.2631, 0.3224, 0.0413], ["C", "2i", 0.282, 0.2543, 0.545], ["C", "2i", 0.3714, 0.4497, 0.8416], ["C", "2i", 0.3898, 0.0353, 0.6908], ["C", "2i", 0.4043, 0.1831, 0.6202], ["H", "2i", 0.0324, 0.593, 0.7275], ["H", "2i", -0.0328, 0.7952, 0.0998], ["H", "2i", 0.0168, 0.9658, 0.6082], ["H", "2i", 0.011, 0.6031, 0.2671], ["H", "2i", 0.0413, 0.2314, 0.4874], ["H", "2i", 0.0974, 0.1461, 0.1419], ["H", "2i", 0.158, 0.8646, 0.9745], ["H", "2i", 0.1769, 0.4342, 0.3008], ["H", "2i", 0.1808, 0.7961, 0.1342], ["H", "2i", 0.2423, 0.8387, 0.737], ["H", "2i", 0.293, 0.3717, 0.4936], ["H", "2i", 0.3429, 0.0663, 0.0719], ["H", "2i", 0.2613, 0.1716, 0.2194], ["H", "2i", 0.4357, 0.5435, 0.6482], ["H", "2i", 0.4852, -0.0151, 0.7497], ["O", "2i", 0.2963, 0.8214, 0.3063], ["O", "2i", 0.3347, 0.6505, 0.5065], ["N", "2i", 0.2981, 0.598, 0.882], ["N", "2i", 0.3588, 0.3108, 0.9124], ["N", "2i", 0.4738, 0.4456, 0.7072], ["S", "2i", 0.4185, 0.7171, 0.3746]], "relaxed_in": "r²SCAN+rVV10", "starting_structure": "a measured one from the Crystallography Open Database"}, "values": {"sites": {"C1": {"Vzz_1e21_V_per_m2": 0.8, "asymmetry": 0.86}, "C2": {"Vzz_1e21_V_per_m2": 3.5, "asymmetry": 0.06}, "C3": {"Vzz_1e21_V_per_m2": 0.93, "asymmetry": 0.55}, "C4": {"Vzz_1e21_V_per_m2": 2.97, "asymmetry": 0.09}, "C5": {"Vzz_1e21_V_per_m2": 1.86, "asymmetry": 0.39}, "C6": {"Vzz_1e21_V_per_m2": 3.61, "asymmetry": 0.48}, "C7": {"Vzz_1e21_V_per_m2": 3.23, "asymmetry": 0.11}, "C8": {"Vzz_1e21_V_per_m2": 0.63, "asymmetry": 1.0}, "C9": {"Vzz_1e21_V_per_m2": 3.53, "asymmetry": 0.49}, "C10": {"Vzz_1e21_V_per_m2": 2.93, "asymmetry": 0.21}, "C11": {"Vzz_1e21_V_per_m2": -1.9, "asymmetry": 0.79}, "C12": {"Vzz_1e21_V_per_m2": 3.29, "asymmetry": 0.24}, "C13": {"Vzz_1e21_V_per_m2": -2.23, "asymmetry": 0.16}, "H1": {"Vzz_1e21_V_per_m2": 2.76, "asymmetry": 0.02, "isotope": "2H", "quadrupole_coupling_size_MHz": 0.19, "highest_NQR_line_MHz": 0.144}, "H2": {"Vzz_1e21_V_per_m2": 2.74, "asymmetry": 0.03, "isotope": "2H", "quadrupole_coupling_size_MHz": 0.189, "highest_NQR_line_MHz": 0.143}, "H3": {"Vzz_1e21_V_per_m2": 2.91, "asymmetry": 0.06, "isotope": "2H", "quadrupole_coupling_size_MHz": 0.201, "highest_NQR_line_MHz": 0.154}, "H4": {"Vzz_1e21_V_per_m2": 2.83, "asymmetry": 0.04, "isotope": "2H", "quadrupole_coupling_size_MHz": 0.195, "highest_NQR_line_MHz": 0.149}, "H5": {"Vzz_1e21_V_per_m2": 2.85, "asymmetry": 0.06, "isotope": "2H", "quadrupole_coupling_size_MHz": 0.197, "highest_NQR_line_MHz": 0.151}, "H6": {"Vzz_1e21_V_per_m2": 2.77, "asymmetry": 0.02, "isotope": "2H", "quadrupole_coupling_size_MHz": 0.191, "highest_NQR_line_MHz": 0.144}, "H7": {"Vzz_1e21_V_per_m2": 2.83, "asymmetry": 0.03, "isotope": "2H", "quadrupole_coupling_size_MHz": 0.195, "highest_NQR_line_MHz": 0.148}, "H8": {"Vzz_1e21_V_per_m2": 2.79, "asymmetry": 0.03, "isotope": "2H", "quadrupole_coupling_size_MHz": 0.193, "highest_NQR_line_MHz": 0.146}, "H9": {"Vzz_1e21_V_per_m2": 2.68, "asymmetry": 0.04, "isotope": "2H", "quadrupole_coupling_size_MHz": 0.185, "highest_NQR_line_MHz": 0.141}, "H10": {"Vzz_1e21_V_per_m2": 2.72, "asymmetry": 0.05, "isotope": "2H", "quadrupole_coupling_size_MHz": 0.188, "highest_NQR_line_MHz": 0.143}, "H11": {"Vzz_1e21_V_per_m2": 2.83, "asymmetry": 0.07, "isotope": "2H", "quadrupole_coupling_size_MHz": 0.196, "highest_NQR_line_MHz": 0.15}, "H12": {"Vzz_1e21_V_per_m2": 2.83, "asymmetry": 0.01, "isotope": "2H", "quadrupole_coupling_size_MHz": 0.195, "highest_NQR_line_MHz": 0.147}, "H13": {"Vzz_1e21_V_per_m2": 2.81, "asymmetry": 0.03, "isotope": "2H", "quadrupole_coupling_size_MHz": 0.194, "highest_NQR_line_MHz": 0.147}, "H14": {"Vzz_1e21_V_per_m2": 3.19, "asymmetry": 0.2, "isotope": "2H", "quadrupole_coupling_size_MHz": 0.22, "highest_NQR_line_MHz": 0.176}, "H15": {"Vzz_1e21_V_per_m2": 2.9, "asymmetry": 0.05, "isotope": "2H", "quadrupole_coupling_size_MHz": 0.2, "highest_NQR_line_MHz": 0.153}, "O1": {"Vzz_1e21_V_per_m2": 11.4, "asymmetry": 0.16, "isotope": "17O", "quadrupole_coupling_size_MHz": 7.08, "highest_NQR_line_MHz": 2.11}, "O2": {"Vzz_1e21_V_per_m2": 12.3, "asymmetry": 0.16, "isotope": "17O", "quadrupole_coupling_size_MHz": 7.61, "highest_NQR_line_MHz": 2.27}, "N1": {"Vzz_1e21_V_per_m2": -8.16, "asymmetry": 0.05, "Vzz_axis": "at 59° to its shortest bond (to C)", "isotope": "14N", "quadrupole_coupling_size_MHz": 4.03, "highest_NQR_line_MHz": 3.08}, "N2": {"Vzz_1e21_V_per_m2": -8.5, "asymmetry": 0.03, "Vzz_axis": "at 58° to its shortest bond (to C)", "isotope": "14N", "quadrupole_coupling_size_MHz": 4.2, "highest_NQR_line_MHz": 3.18}, "N3": {"Vzz_1e21_V_per_m2": -9.22, "asymmetry": 0.36, "Vzz_axis": "at 80° to the line to its nearest atom, an H", "isotope": "14N", "quadrupole_coupling_size_MHz": 4.56, "highest_NQR_line_MHz": 3.83}, "S": {"Vzz_1e21_V_per_m2": 5.43, "asymmetry": 0.26, "isotope": "33S", "quadrupole_coupling_size_MHz": 9.12, "highest_NQR_line_MHz": 4.61}}}, "ground_state": {"method": "r²SCAN+rVV10", "program": "dft", "energy_above_hull_meV_per_atom": 198, "magnetic_order": "none"}, "notes_on_the_results": {"notes": ["By Löwdin's projections, N1's p orbital along the axis of Vzz holds 1.60 electrons, and the two across it 1.18 each on average; N2's p orbital along the axis of Vzz holds 1.61 electrons, and the two across it 1.18 each on average; N3's p orbital along the axis of Vzz holds 1.71 electrons, and the two across it 1.26 each on average. These counts move charge from anions to cations, so they compare only between sites with like neighbours, and to about 0.03 electron. In our tests such counts followed large changes of a gradient, but not always those of about 10%.", "Where the asymmetry is near 1, Vzz's sign and axis say little.", "The remaining notes are on the crystal's structure and ground state.", "Its volume ends 7% smaller than in the measured structure from which it began. The calculation leaves out thermal and zero-point expansion."]}, "run_times": {"this_property": ["r²SCAN+rVV10 single point with electric field gradients (68 atoms, 75 k-points): 39 s on 16 vCPUs (Intel Xeon).", "r²SCAN+rVV10 single point (68 atoms, 75 k-points): 70 s on 16 vCPUs (Intel Xeon).", "Together these used 29 vCPU-minutes."]}}